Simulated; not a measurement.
{"formula": "Ga3AlAs4", "space_group": "P-43m", "property": "a dopant's or impurity's charge states, levels and formation energy", "of": {"defect": "interstitial Pt"}, "series": ["Guests between the atoms in Ga3AlAs4 (P-43m)", "Pt between the atoms in different crystals"], "results": {"r²SCAN": {"method": {"name": "r²SCAN supercell at one k-point, searched from several starting structures in PBEsol, corrected for its size, and set against HSE06's band edges, with the energies of the states that are stable or nearly so from a larger supercell of 96 atoms at four k-points", "program": "VASP 6.6.1 for the supercells and the alignment of the band edges, and our DFT code for the host's permittivities, gap in HSE06 and competing phases, with our own scripts for the search, the relaxations and the size correction", "known_error": "As it's run here, against 10 measured levels of interstitials (all in Si or Ge), this method was 0.08 eV off on average, or 7% of the gap (18% at worst), where guessing mid-gap is 27% off. Any that it didn't find in the gap (2) count as at its edge. That passed our mark. As it's run here, against 33 measured levels of 4d and 5d metals on a site (21 in Si or Ge), this method was 0.18 eV off on average, or 14% of the gap (35% at worst), and mostly too high, where guessing mid-gap is 26% off. Any that it didn't find in the gap (5) count as at its edge. That passed our mark. The tests of the method as it's run here weren't blind: the calculation, and our rules for which values count, were refined after results on those cases had been seen, though nothing was fitted to them. Formation energies were checked only for 8 interstitial 3d metals in Si, and were 0.43 eV (16%) from measured ones on average, and mostly too low.", "formation_energies": "They are VASP's, all lowered by 0.01 eV, which is our DFT code's difference from it on single points at a charge of 0, each with its own elements. That is because VASP's PAW files here are lighter."}, "values": {"host_band_gap_in_HSE06_eV": 1.67, "stable_charges": [1, 0], "transition_levels": [{"charges": "+1/0", "above_valence_band_eV": 0.24, "below_conduction_band_eV": 1.43}], "formation_energy_with_fermi_level_at_valence_band_top_eV": {"+3": 3.64, "+2": 2.79, "+1": 2.68, "0": 2.93, "-1": 4.98, "-2": 6.91}, "formation_energy_with_fermi_level_in_mid_gap_eV": 2.93, "growth_for_these_energies": {"favours_the_defect": "most", "chemical_potentials_from_elements_at_0_K_eV": {"Pt": -1.24}, "in_equilibrium_with": ["solid PtAs₂ from the Materials Project", "solid AlAs from the Materials Project", "solid PtAl from the Materials Project"]}, "unpaired_electrons": {"+1": 1, "0": 0}, "capture_of_a_carrier": {"check_of_the_relaxation_energy": {"method": "r²SCAN in VASP, on its own structures, corrected for each cell's size", "in_the_first_supercell_at_one_k_point_eV": 0.18, "in_96_atoms_with_four_k_points_eV": 0.14}, "charge_before": 1, "captures": "electron", "zero_phonon_line_eV": 1.43, "relaxation_energy_eV": 0.18, "mean_phonon_energy_meV": 22, "huang_rhys_factor": 8.3, "classical_barrier_to_nonradiative_capture_eV": 2.1, "emission_peak_if_radiative_eV": 1.24, "emission_width_at_300_K_eV": 0.24}}, "bader_charges": {"method": "Bader's partition of r²SCAN's density in our DFT code, on VASP's structures and spins, in units of e. They are usually much smaller than formal charges.", "by_the_cell's_charge": {"+1": {"guest": -0.81, "nearest_neighbours": [{"element": "Ga", "count": 2, "mean_charge": 0.77, "in_the_perfect_crystal": 0.77}, {"element": "Al", "count": 1, "mean_charge": 2.11, "in_the_perfect_crystal": 2.1}, {"element": "As", "count": 3, "mean_charge": -0.81, "in_the_perfect_crystal": -1.1}]}, "0": {"guest": -0.84, "nearest_neighbours": [{"element": "Ga", "count": 2, "mean_charge": 0.77, "in_the_perfect_crystal": 0.77}, {"element": "Al", "count": 1, "mean_charge": 2.14, "in_the_perfect_crystal": 2.1}, {"element": "As", "count": 3, "mean_charge": -0.92, "in_the_perfect_crystal": -1.1}]}}}, "second_code": {"method": "Our DFT code repeated the stable states in r²SCAN as single points on VASP's structures and spins, with its own PAW files and its own energies of the elements. It then searched each for a lower electronic state, with the spin free and the atoms held. The structures, the band edges, any change in a larger supercell and any hydrogen-like estimate are taken from the first calculation, so those aren't checked.", "levels_above_valence_band": {"(+1/0)": {"VASP_eV": 0.24, "dft_eV": 0.25, "difference_as_percent_of_the_gap": 0.4}}, "formation_energy_from_the_elements_in_mid_gap": {"VASP_eV": 1.7, "dft_eV": 1.69, "difference_as_percent": -0.5}, "search_by_charge": {"+1": "It found no state more than 0.05 eV lower.", "0": "It found no state more than 0.05 eV lower."}}, "g0w0": {"method": "Our DFT code ran G₀W₀ from r²SCAN, without spin–orbit coupling, on the host's own cell, with a k-mesh of 3×3×3, and on the defect's closed shells, with the supercell's 48 sites and one k-point. A closed shell's quasiparticle gives the level with the atoms held, and our own code corrects that for the cell's size, taking its charge as a point. VASP's energy of the relaxation that follows is added where an electron leaves, and subtracted where one arrives. A level that takes several electrons at once is the mean of its steps. These levels weren't converged in the cell's size or checked against measurements, and a d or f level can depend strongly on the functional from which G₀W₀ starts.", "host's_gap_eV": 1.76, "levels": {"(+1/0)": {"r²SCAN's_level_as_percent_of_HSE06's_gap": 15, "G₀W₀'s_level_above_its_valence_band_eV": 0.28, "as_percent_of_its_gap": 16, "steps": [{"from_charge": 0, "to_charge": 1, "G₀W₀'s_level_with_the_atoms_held_eV": -0.04, "r²SCAN's_relaxation_energy_eV": 0.19, "change_in_a_larger_supercell_eV": 0.13}]}}}}, "HSE06": {"method": {"name": "HSE06 supercell at one k-point, with the atoms relaxed from where r²SCAN left them after a search in PBEsol, and corrected for its size, with r²SCAN's changes of energy in a larger supercell of 96 atoms at four k-points", "program": "Our DFT code, after the semilocal runs in VASP 6.6.1, with our own scripts for the search, the relaxations and the size correction", "known_error": "As it's run here, against 9 measured levels of interstitials (all in Si or Ge), this method was 0.13 eV off on average, or 12% of the gap (28% at worst), where guessing mid-gap is 26% off. Any that it didn't find in the gap (2) count as at its edge. That missed our pass mark, since it lacked over a fifth of the levels. It gave no value for 1 more. As it's run here, against 33 measured levels of 4d and 5d metals on a site (21 in Si or Ge), this method was 0.12 eV off on average, or 10% of the gap (32% at worst), and mostly too high, where guessing mid-gap is 26% off. Any that it didn't find in the gap (6) count as at its edge. That passed our mark. The tests of the method as it's run here weren't blind: the calculation, and our rules for which values count, were refined after results on those cases had been seen, though nothing was fitted to them."}, "values": {"host_band_gap_eV": 1.67, "stable_charges": [1, 0], "transition_levels": [{"charges": "+1/0", "above_valence_band_eV": 0.23, "below_conduction_band_eV": 1.44}], "capture_of_a_carrier": {"check_of_the_relaxation_energy": {"method": "r²SCAN in VASP, on its own structures, corrected for each cell's size", "in_the_first_supercell_at_one_k_point_eV": 0.18, "in_96_atoms_with_four_k_points_eV": 0.14}, "charge_before": 1, "captures": "electron", "zero_phonon_line_eV": 1.44, "relaxation_energy_eV": 0.2, "mean_phonon_energy_meV": 23, "huang_rhys_factor": 8.4, "classical_barrier_to_nonradiative_capture_eV": 1.98, "emission_peak_if_radiative_eV": 1.24, "emission_width_at_300_K_eV": 0.24}}}, "DD-RSH-CAM": {"method": {"name": "DD-RSH-CAM supercell at one k-point, with the atoms relaxed from where r²SCAN left them after a search in PBEsol, and corrected for its size, with r²SCAN's changes of energy in a larger supercell of 96 atoms at four k-points", "program": "Our DFT code, after the semilocal runs in VASP 6.6.1, with our own scripts for the search, the relaxations and the size correction", "known_error": "As it's run here, against 9 measured levels of interstitials (all in Si or Ge), this method was 0.23 eV off on average, or 20% of the gap (54% at worst), and mostly too high, where guessing mid-gap is 26% off. Any that it didn't find in the gap (2) count as at its edge. That missed our pass mark, since it lacked over a fifth of the levels. It gave no value for 1 more. As it's run here, against 31 measured levels of 4d and 5d metals on a site (21 in Si or Ge), this method was 0.17 eV off on average, or 13% of the gap (32% at worst), and mostly too high, where guessing mid-gap is 25% off. Any that it didn't find in the gap (6) count as at its edge. That passed our mark. It gave no value for 2 more. The tests of the method as it's run here weren't blind: the calculation, and our rules for which values count, were refined after results on those cases had been seen, though nothing was fitted to them."}, "values": {"host_band_gap_eV": 1.89, "stable_charges": [1, 0], "transition_levels": [{"charges": "+1/0", "above_valence_band_eV": 0.24, "below_conduction_band_eV": 1.65}], "capture_of_a_carrier": {"check_of_the_relaxation_energy": {"method": "r²SCAN in VASP, on its own structures, corrected for each cell's size", "in_the_first_supercell_at_one_k_point_eV": 0.18, "in_96_atoms_with_four_k_points_eV": 0.14}, "charge_before": 1, "captures": "electron", "zero_phonon_line_eV": 1.65, "relaxation_energy_eV": 0.18, "mean_phonon_energy_meV": 24, "huang_rhys_factor": 7.6, "classical_barrier_to_nonradiative_capture_eV": 2.94, "emission_peak_if_radiative_eV": 1.47, "emission_width_at_300_K_eV": 0.24}}}}, "agreement": "The functionals r²SCAN, HSE06 and DD-RSH-CAM agree that this defect can turn positive (a donor level), and that it is stable at a charge of +1 and 0. A level counts here however deep it is, and needn't dope the crystal. The one level that can be compared is (+1/0): r²SCAN, HSE06 and DD-RSH-CAM put it 14%, 14% and 13% of the way up their gaps, and differ by 1% of the gap. These results aren't independent: the hybrids start from r²SCAN's structures and spins, or from each other's, and try no other charge, and r²SCAN takes HSE06's band edges.", "formation_energy_from_the_elements_in_mid_gap": {"about": "The guest comes from its element at 0 K, and any atom that it replaces returns to its own, so no compound limits their chemical potentials. The Fermi level is in the middle of HSE06's gap, and each method has its own lowest charge there. The elements have r²SCAN's structures and magnetic orders in each method, but for weak moments and moves worth under 0.05 eV, and any change that r²SCAN found in a larger supercell is added in each. Unless it's noted otherwise, the r²SCAN and rev-vdW-DF2 values are VASP's, shifted by our DFT code's difference from it on single points in r²SCAN. The HSE06 value comes from the same code and supercells as its levels, with no dispersion forces. The rev-vdW-DF2 value comes from single points in VASP on r²SCAN's structures and spins, at each charge within 0.5 eV of the lowest in r²SCAN. HSE06's and rev-vdW-DF2's formation energies haven't been checked against measurements. HSE06's value rests on elemental Pt, and a hybrid is poorly suited to a metal with partly filled d bands.", "r²SCAN": {"program": "VASP, shifted towards our DFT code", "charge": 0, "energy_eV": 1.69}, "HSE06": {"program": "our DFT code", "charge": 0, "energy_eV": 1.42, "by_charge_with_fermi_level_at_valence_band_top_eV": {"+1": 1.18, "0": 1.42}}, "rev-vdW-DF2": {"program": "VASP, shifted towards our DFT code", "charge": 0, "energy_eV": 1.8}, "agreement": {"on_the_sign": "they agree", "spread_eV": 0.38, "spread_as_percent_of_the_mean_size": 23}}, "explaining_quantities": {"about": "These are for the first supercell, and the charges that came out stable, except those whose energy is only an estimate. Each functional relaxes from the last one's structure, and stops once it's predicted to gain under 8 meV more (16 in r²SCAN, after its first step), so distances may be a few hundredths of an Å off its own minimum, or still the last one's. One k-point can split bonds that should be equal, by as much as 6% for a soft centre in a narrow gap, and so a splitting of that size doesn't show a real distortion. A guest's move off its site may be false too. Orbitals are Kohn–Sham ones at the supercell's one k-point, which misses the band edges, and count from that functional's own valence-band top with no correction for the cell's charge, so they aren't transition levels. The nearest atoms needn't all be bonded.", "host_band_edges_on_r²SCAN's_structure_with_the_mean_potentials_aligned": {"r²SCAN": {"valence_band_top_eV": 0.0, "conduction_band_bottom_eV": 1.28}, "HSE06": {"valence_band_top_eV": -0.18, "conduction_band_bottom_eV": 1.49}}, "host_static_permittivity_in_r²SCAN_principal_values": [12.6, 12.6, 12.6], "r²SCAN": {"moments_and_shares": "within VASP's atomic spheres", "by_charge": {"+1": {"no_atom_moved_in_this_functional": true, "nearest_atoms_Å": {"Al": [2.47], "As": [2.47, 2.48, 2.52], "Ga": [2.51, 2.53]}, "largest_move_of_a_host_atom_Å": 0.2, "the_cell's_moment_μB": 1, "moment_on_the_guest_μB": 0.22, "highest_filled_orbital": {"eV": -0.27, "percent_on_the_guest": 26}, "lowest_empty_orbital": {"eV": 0.15, "percent_on_the_guest": 33}}, "0": {"no_atom_moved_in_this_functional": true, "nearest_atoms_Å": {"Ga": [2.46, 2.47], "Al": [2.47], "As": [2.5, 2.52, 2.52]}, "largest_move_of_a_host_atom_Å": 0.21, "the_cell's_moment_μB": 0, "highest_filled_orbital": {"eV": -0.04, "percent_on_the_guest": 31}, "lowest_empty_orbital": {"eV": 1.84, "percent_on_the_guest": 13}}}}, "HSE06": {"moments_and_shares": "Hirshfeld's and Voronoi's, in our DFT code", "by_charge": {"+1": {"nearest_atoms_Å": {"As": [2.47, 2.47, 2.51], "Al": [2.48], "Ga": [2.52, 2.54]}, "largest_move_of_a_host_atom_Å": 0.19, "the_cell's_moment_μB": 1, "moment_on_the_guest_μB": 0.22, "highest_filled_orbital": {"eV": -0.3, "percent_on_the_guest": 14}, "lowest_empty_orbital": {"eV": 0.53, "percent_on_the_guest": 20}}, "0": {"no_atom_moved_in_this_functional": true, "nearest_atoms_Å": {"Ga": [2.46, 2.47], "Al": [2.47], "As": [2.5, 2.52, 2.52]}, "largest_move_of_a_host_atom_Å": 0.21, "the_cell's_moment_μB": 0, "highest_filled_orbital": {"eV": -0.09, "percent_on_the_guest": 16}, "lowest_empty_orbital": {"eV": 2.2, "percent_on_the_guest": 5}}}}, "DD-RSH-CAM": {"moments_and_shares": "Hirshfeld's and Voronoi's, in our DFT code", "by_charge": {"+1": {"nearest_atoms_Å": {"As": [2.47, 2.47, 2.51], "Al": [2.48], "Ga": [2.52, 2.54]}, "largest_move_of_a_host_atom_Å": 0.18, "the_cell's_moment_μB": 1, "moment_on_the_guest_μB": 0.23, "highest_filled_orbital": {"eV": -0.35, "percent_on_the_guest": 12}, "lowest_empty_orbital": {"eV": 0.58, "percent_on_the_guest": 18}}, "0": {"nearest_atoms_Å": {"Ga": [2.47, 2.47], "Al": [2.47], "As": [2.5, 2.51, 2.51]}, "largest_move_of_a_host_atom_Å": 0.19, "the_cell's_moment_μB": 0, "highest_filled_orbital": {"eV": -0.13, "percent_on_the_guest": 15}, "lowest_empty_orbital": {"eV": 2.24, "percent_on_the_guest": 4}}}}}, "structure": {"host": {"relaxed_in": "r²SCAN", "relaxed_by": "our DFT code", "cell": {"a": 5.671}, "sites": [["Ga", "3c", 0, 0.5, 0.5], ["Al", "1a", 0, 0, 0], ["As", "4e", 0.2498, 0.2498, 0.2498]], "starting_structure": "an ordered model of a disordered alloy, made by putting other elements into a structure from the Materials Project or the Crystallography Open Database and relaxing it with the learned potential PET-OMat"}, "defect_in_r²SCAN": {"supercell_vectors_Å": [[-5.671, -5.671, 5.671], [-5.671, 5.671, 5.671], [-5.671, 0.0, -11.342]], "the_16_nearest_atoms_from_the_guest_by_charge_Å": {"+1": [["Al", 2.33, -0.62, -0.53], ["As", 0.81, 0.88, -2.17], ["As", -2.18, 0.87, 0.82], ["Ga", -0.52, -0.66, 2.37], ["As", 0.87, -2.2, 0.86], ["Ga", -0.6, 2.38, -0.61], ["As", -1.98, -2.01, -2.01], ["Al", -3.46, -0.62, -0.62], ["Ga", -0.6, -3.49, -0.62], ["Ga", -0.61, -0.62, -3.49], ["As", 0.86, 3.67, 0.85], ["Ga", 2.26, 2.2, 2.23], ["As", 0.86, 0.83, 3.7], ["As", 3.72, 0.81, 0.84], ["As", 3.71, -1.99, -1.99], ["As", -2.05, 3.67, -2.05]], "0": [["Ga", -0.7, -0.69, 2.26], ["Ga", -0.71, 2.25, -0.71], ["Al", 2.26, -0.7, -0.72], ["As", 0.82, -2.25, 0.71], ["As", 0.83, 0.73, -2.26], ["As", -2.27, 0.77, 0.78], ["As", -2.05, -2.08, -2.1], ["Al", -3.52, -0.68, -0.72], ["Ga", 2.14, 2.11, 2.1], ["Ga", -0.67, -0.68, -3.57], ["Ga", -0.67, -3.57, -0.71], ["As", 0.76, 3.6, 0.71], ["As", 0.77, 0.73, 3.6], ["As", 3.62, 0.71, 0.73], ["As", -2.08, -2.13, 3.61], ["As", -2.11, 3.59, -2.16]]}}}, "notes": {"on all the methods": ["Charges from +4 to −2 were calculated, in a supercell of 48 atoms whose images lie 9.8 Å apart. There, at one mean-value k-point, away from Γ, VASP relaxed 154 defect structures with PBEsol, and then, with r²SCAN, the best at each charge that the defect held. A relaxation stops, often at its first step in the second functional, once it is predicted to gain under 4 meV more in the first or 8 meV in the second (16 after its first step), and that gain is counted. One that runs out of steps may have up to 50 meV left. The size correction (after Kumagai and Oba) uses a static permittivity of 12.6. Of the structures in PBEsol, 96 began from random places, at charges of +2, +1, 0 and −1. An earlier best structure at each such charge was also relaxed further in PBEsol, towards a tolerance of 0.2 meV. Where PBEsol left other forms near the best there, the lowest few were relaxed in r²SCAN too. Last, nine in PBEsol began from the best structure of a nearby charge. That stage, with its finds carried to nearby charges, lowered the first supercell's own state by 0.12 eV at +2 and 0.08 eV at −1. Since the first supercell's size can decide between close structures, six more of them, at charges of +1 and 0, were relaxed in r²SCAN in a larger one too. No clearly lower state came of that.", "Only its likeliest places and some random ones were calculated, so a lower one may have been missed.", "A guest that takes a host atom's site, and leaves that atom between the others, can count as this defect too, but the search often misses such forms. The values aren't compared with those of the two as separate defects, which may cost less.", "Only the nearest neighbours are listed, so longer bonds may be left out.", "Every value leaves out spin–orbit coupling, which in r²SCAN narrows the host's gap by 0.10 eV (8%). It is strong in the 5d shell of Pt, so any level or spin that involves that shell is less sure.", "The host was relaxed with its symmetry kept. On a coarser k-mesh that both codes took, VASP's gap with the supercell's PAW files differs from our DFT code's in HSE06 by −0.017 eV (−1.0%), and in DD-RSH-CAM by −0.084 eV (−4.5%). The conduction-band bottom is set by our DFT code's gap, so depths below it from VASP's cells would change by as much against VASP's own.", "DD-RSH-CAM's share of exact exchange comes from the electronic permittivity in r²SCAN, and wasn't made self-consistent. Fitted to the screening in the random-phase approximation on r²SCAN's bands, its inverse range is 1.20 Å⁻¹.", "The search can still miss a lower structure. In 91 settled defects of a random sample, twelve further random starting structures at each charge that they held lowered the least energy at some Fermi level by over 0.1 eV in 11, in r²SCAN's first supercell. The median of those falls was 0.4 eV (17% of the gap), and the largest 1.9 eV. Counting unstable charges too, 27 of 424 states fell by over 0.1 eV. This record's search had one more round than was tested there, and how often that still misses a structure wasn't measured.", "At a charge of +2 and −1, the search's last stage replaced its earlier state, for a gain of under 0.5 eV. That earlier state could still be the lower in a larger supercell or a hybrid.", "To scale any error here, 0.1 eV is 6% of this crystal's gap in HSE06. The tests and other runs of ours that the methods' notes cite mostly used earlier builds of the programs."], "on r²SCAN": ["Aligned by the mean electrostatic potential, HSE06's valence-band top lies 0.18 eV below r²SCAN's, and its conduction-band bottom 0.21 eV above r²SCAN's, whose gap is 1.28 eV with the supercell's settings. Unless it is said below, a deep level stays put while those edges move, so its depth changes by that edge's shift.", "With r²SCAN, VASP also relaxed the states that are stable or nearly so in a larger supercell, of 96 atoms whose images lie 13.9 Å apart, and corrected them likewise. That changed their energies by −0.20 eV at +2, −0.09 eV at +1 and +0.05 eV at 0. In that cell they and the perfect crystal were last relaxed with four k-points in place of one, which by itself changed their energies by up to 0.15 eV. The results include those changes, while the structures and the relaxation that follows a capture are the first cell's. Any other charge takes the change of the nearest one that was repeated. Counting from the valence-band top, the first cell alone gave (+1/0) at 0.11 eV. A still larger cell might move (+1/0) by up to as much again, either way.", "No negative state was found to be stable in the gap (though the crossing (0/−1) lies only 0.38 eV inside the conduction band).", "At a charge of +1, with one unpaired electron and 53% of the atoms' spin on one Pt and one As, it has 1 Al at 2.47 Å, 3 As at 2.47 to 2.52 Å and 2 Ga at 2.52 Å. At a charge of 0, it has 2 Ga at 2.46 Å, 1 Al at 2.47 Å and 3 As at 2.51 Å.", "At a charge of −2 it or the atoms near it can rearrange, but the best such structure that was found misses being stable by 0.63 eV where it comes nearest: it has 1 Al at 2.41 Å, 3 Ga at 2.43 to 2.51 Å and 3 As at 2.62 Å, and one Ga atom has moved 0.8 Å towards it.", "These energies put the crystal 3 meV per atom above its competing phases of other formulas, which is within the functional's error, so it is taken as level with them, which narrows the chemical potentials' range or fixes them. From its element at 0 K, whatever else that would form, it costs 1.24 eV less.", "At a charge of +1 the defect can capture an electron from the conduction-band bottom, which frees 1.43 eV. The atoms then move, by 3.2 amu^½ Å in mass-weighted distance, and give 0.18 eV to phonons, so the emission peaks at 1.24 eV. Of that relaxation, 0.03 eV is the correction for the cell's size, mostly for the ions' polarisation beyond it. The motion and its forces are only those within the cell. By the forces that set off that motion, the phonons' mean energy is 22 meV, and so the Huang–Rhys factor is 8.3. That makes the band 0.15 eV wide at half its height in the cold, and 0.24 eV at 300 K. The two states' parabolas cross 2.1 eV up, which is the classical barrier to capture without light. Any error in HSE06's gap passes into these energies. Stiff modes rule the phonons' mean energy, so the Huang–Rhys factor is a lower bound. This isn't the light of a transition within Pt's own d or f shells, which wasn't calculated. In our tests of an earlier version of this method in GaN, emission peaks were 0.15 to 0.9 eV too low, or 4 to 26% of its gap.", "Where Pt has a partly filled d or f shell, its levels are less sure, since r²SCAN misplaces such a shell.", "These numbers aren't settled, and are only for information. With the Fermi level at the valence-band top, the formation energy came out at 4.48 eV at a charge of +4.", "The size correction reaches 1.7 eV in the first supercell, so the energy at a charge of +3 is less sure.", "The chemical potentials rest on energies at 0 K in r²SCAN, by our DFT code, of the elements, the host and any competing phases, each relaxed within its symmetry and searched for lower magnetic states in small cells. Those phases were picked from lists of known and predicted crystals by earlier calculations and learned potentials' estimates, so one may have been missed. Unmeasured cells that seem to be only the host with a little of the guest weren't counted."], "on HSE06": ["Our DFT code then relaxed the perfect cell and eight of the defect's structures in HSE06, on the same lattice. The perfect cell's atoms hardly moved. The valence-band top and the gap of 1.67 eV are HSE06's by our DFT code for the crystal's own cell, whose atoms were relaxed likewise, but on a k-mesh and with its symmetry kept. That hardly changed the gap.", "At each structure's end our DFT code searched for a lower electronic state, with the net spin free. The atoms were held in that search, so it can miss a state that is lower only once they have moved. For the states that count it found none more than 0.03 eV lower.", "With r²SCAN, VASP also relaxed the states that are stable or nearly so in a larger supercell, of 96 atoms whose images lie 13.9 Å apart, and corrected them likewise. That changed their energies by −0.20 eV at +2, −0.09 eV at +1 and +0.05 eV at 0. In that cell they and the perfect crystal were last relaxed with four k-points in place of one, which by itself changed their energies by up to 0.15 eV. HSE06 wasn't run in that cell, and its energies at those charges are given the same changes. A still larger cell might move a level by up to as much again, either way. Any other charge takes the change of the nearest one that was repeated.", "As the Fermi level rises through the gap, the defect's charge goes from +1 to 0. (+1/0) lies 0.23 eV above the valence-band top and 1.44 eV below the conduction-band bottom. No negative state was found to be stable in the gap (though the crossing (0/−1) lies only 0.47 eV inside the conduction band).", "Counting from the valence-band top, the study from r²SCAN's energies, in the same gap, has (+1/0) at 0.24 eV.", "At a charge of +1, with one unpaired electron and 59% of the atoms' spin on two As and one Pt, it has 3 As at 2.47 to 2.51 Å, 1 Al at 2.48 Å and 2 Ga at 2.53 Å. At a charge of 0, it has 2 Ga at 2.46 Å, 1 Al at 2.47 Å and 3 As at 2.51 Å.", "The defect's own relaxation in HSE06 gained 0.02 eV at +4, 0.01 eV at +3, 0.01 eV at +2, 0.01 eV at +1, 0.00 eV at 0, 0.01 eV at −1 and 0.02 eV at −2.", "At a charge of +1 the defect can capture an electron from the conduction-band bottom, which frees 1.44 eV. The atoms then move, by 3.0 amu^½ Å in mass-weighted distance, and give 0.20 eV to phonons, so the emission peaks at 1.24 eV. Of that relaxation, 0.03 eV is the correction for the cell's size, mostly for the ions' polarisation beyond it. The motion and its forces are only those within the cell. By the forces that set off that motion, the phonons' mean energy is 23 meV, and so the Huang–Rhys factor is 8.4. That makes the band 0.16 eV wide at half its height in the cold, and 0.24 eV at 300 K. The two states' parabolas cross 2.0 eV up, which is the classical barrier to capture without light. Any error in HSE06's gap passes into these energies. Stiff modes rule the phonons' mean energy, so the Huang–Rhys factor is a lower bound. This isn't the light of a transition within Pt's own d or f shells, which wasn't calculated. This hybrid's light, as it's calculated here, wasn't checked against measurement.", "Where Pt has a partly filled d or f shell, its levels are less sure, since its starting structures and spins come from semilocal functionals, and a hybrid too can misplace such a shell."], "on DD-RSH-CAM": ["Our DFT code then relaxed the perfect cell and eight of the defect's structures in DD-RSH-CAM, on the same lattice. The perfect cell's atoms moved by up to 0.01 Å, which gained 0.01 eV, and the defect's structures were given the same moves beforehand. The valence-band top and the gap of 1.89 eV are DD-RSH-CAM's by our DFT code for the crystal's own cell, whose atoms were relaxed likewise, but on a k-mesh and with its symmetry kept. That widened the gap by 0.01 eV. DD-RSH-CAM's share of exact exchange falls from 100% at short range to 9% at long range, which is the inverse of the crystal's electronic permittivity, and is half way between at 0.4 Å.", "At each structure's end our DFT code searched for a lower electronic state, with the net spin free. The atoms were held in that search, so it can miss a state that is lower only once they have moved. For the states that count it found none more than 0.03 eV lower.", "With r²SCAN, VASP also relaxed the states that are stable or nearly so in a larger supercell, of 96 atoms whose images lie 13.9 Å apart, and corrected them likewise. That changed their energies by −0.20 eV at +2, −0.09 eV at +1 and +0.05 eV at 0. In that cell they and the perfect crystal were last relaxed with four k-points in place of one, which by itself changed their energies by up to 0.15 eV. DD-RSH-CAM wasn't run in that cell, and its energies at those charges are given the same changes. A still larger cell might move a level by up to as much again, either way. Any other charge takes the change of the nearest one that was repeated.", "As the Fermi level rises through the gap, the defect's charge goes from +1 to 0. (+1/0) lies 0.24 eV above the valence-band top and 1.65 eV below the conduction-band bottom. No negative state was found to be stable in the gap (though the crossing (0/−1) lies only 0.26 eV inside the conduction band).", "Counting from the valence-band top, the study from r²SCAN's energies, in HSE06's gap of 1.7 eV, has (+1/0) at 0.24 eV. That puts (+1/0) 1.43 eV below HSE06's conduction-band bottom.", "At a charge of +1, with one unpaired electron and 59% of the atoms' spin on one Pt and two As, it has 3 As at 2.47 to 2.51 Å, 1 Al at 2.48 Å and 2 Ga at 2.53 Å. At a charge of 0, it has 2 Ga at 2.47 Å, 1 Al at 2.47 Å and 3 As at 2.51 Å.", "At a charge of −2 it can rearrange, but the best such structure that was found misses being stable by 0.48 eV where it comes nearest: it has 1 Al at 2.41 Å, 3 Ga at 2.43 to 2.51 Å and 3 As at 2.60 Å, and one Ga atom has moved 0.8 Å towards it.", "The defect's own relaxation in DD-RSH-CAM gained 0.02 eV at +4, 0.01 eV at +3, 0.01 eV at +2, 0.01 eV at +1, 0.00 eV at 0, 0.02 eV at −1 and 0.02 eV at −2.", "At a charge of +1 the defect can capture an electron from the conduction-band bottom, which frees 1.65 eV. The atoms then move, by 3.0 amu^½ Å in mass-weighted distance, and give 0.18 eV to phonons, so the emission peaks at 1.47 eV. Of that relaxation, 0.03 eV is the correction for the cell's size, mostly for the ions' polarisation beyond it. The motion and its forces are only those within the cell. By the forces that set off that motion, the phonons' mean energy is 24 meV, and so the Huang–Rhys factor is 7.6. That makes the band 0.16 eV wide at half its height in the cold, and 0.24 eV at 300 K. The two states' parabolas cross 2.9 eV up, which is the classical barrier to capture without light. Any error in DD-RSH-CAM's gap passes into these energies. Stiff modes rule the phonons' mean energy, so the Huang–Rhys factor is a lower bound. This isn't the light of a transition within Pt's own d or f shells, which wasn't calculated. This hybrid's light, as it's calculated here, wasn't checked against measurement.", "Where Pt has a partly filled d or f shell, its levels are less sure, since its starting structures and spins come from semilocal functionals, and a hybrid too can misplace such a shell."]}, "run_times": ["HSE06 single point, with a search for lower states, in our DFT code, 2 runs (48 to 49 atoms): 78 to 146 s each on 8 vCPUs (AMD EPYC).", "HSE06 relaxation, with a search for lower states, in our DFT code, 9 runs (48 to 49 atoms): 74 to 759 s each on 8 vCPUs (AMD EPYC, Intel Xeon).", "HSE06 band edges of the host in our DFT code, 2 runs (8 atoms): 8 to 12 s each on 16 vCPUs (AMD EPYC).", "HSE06 relaxation of the host's own cell in our DFT code (8 atoms): 14 s on 8 vCPUs (AMD EPYC).", "DD-RSH-CAM single point, with a search for lower states, in our DFT code, 2 runs (48 to 49 atoms): 105 to 524 s each on 8 vCPUs (AMD EPYC, Intel Xeon).", "DD-RSH-CAM relaxation, with a search for lower states, in our DFT code, 9 runs (48 to 49 atoms): 177 to 837 s each on 8 vCPUs (AMD EPYC, Intel Xeon).", "DD-RSH-CAM band edges of the host in our DFT code, 2 runs (8 atoms): 10 to 13 s each on 16 vCPUs (AMD EPYC).", "DD-RSH-CAM relaxation of the host's own cell in our DFT code (8 atoms): 29 s on 8 vCPUs (Intel Xeon).", "HSE06 single point of a reference in our DFT code (1 atoms): 9 s on 8 vCPUs (AMD EPYC).", "r²SCAN single point, with a search for lower states, in our DFT code, 3 runs (48 to 49 atoms): 40 to 106 s each on 8 vCPUs (AMD EPYC).", "r²SCAN single point of a reference in our DFT code (1 atoms): 3 s on 8 vCPUs (AMD EPYC).", "G₀W₀ of the host in our DFT code (8 atoms): 32 s on 16 vCPUs (Intel Xeon).", "G₀W₀ of a doped supercell in our DFT code (49 atoms): 74 s on 16 vCPUs (AMD EPYC)."]}